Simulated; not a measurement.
{"material": "W(110) on SrHfO₃(001) (orthorhombic perovskite structure)", "family": "metal films on oxides and halides", "design": {"metal": "W(110)", "substrate": "SrHfO3(001)"}, "interface": "W(110) on SrHfO₃(001) (orthorhombic perovskite structure)", "metal_structure": "bcc", "model": "A clean film on a clean face, at 0 K. It is strained to a common cell with at least six of its atoms to a layer, and never to a smaller one or a multiple of that, even where the two lattices match, so it usually meets the face at many different sites. The work of adhesion is the work to part them, or twice the metal's surface energy if that is less. The contact angle follows from it by the Young–Dupré equation.", "method": "r²SCAN+rVV10 with PAW at 450 eV, in the DFT code. The learned potential PET-MAD searched for the face's reconstruction and the film's placing, and DFT relaxed the lowest that it found, with the ceramic's lower half held and the film's outer layers rigid. There is no dipole correction. Each material's crystal and surface energy, and an insulator's band edges, were calculated once beforehand, and aren't among this design's timed runs.", "check_against_measurements": {"summary": "The work of adhesion was compared with published wetting, mostly read at second hand (Harding 1970, Ogino 1973, Li 1992, Gladkikh 2015, and others). Nearly all is of liquid drops, whose works were divided by 0.78, the median ratio of the liquids' measured tensions to the calculated surface energies. On 46 pairs, changes were 0.73 J/m² off, against 0.84 for predicting none, but changes of substrate alone were no better than predicting none, and Fe, Co and Ni on silica came out about 1 J/m² too low. So the least change is supported only for a change of metal. A single contact angle, fitted to all pairs, does better, at 0.60. Pairs that reacted in the laboratory were left out, though some are allowed here, such as Ti on MgO. The angle was not scored, and the height and the barrier are unchecked. Three pairs that were found later, on Y₂O₃ and BaTiO₃, were missed by 0.4 to 0.6 J/m², and leave those figures nearly as they are. Only 16 of the listed crystals were compared, so the rest are unchecked, as are films of Sb, Bi and compounds.", "properties": {"work of adhesion": {"bar": "missed, with an error in a change of 0.73 J/m² where at most 0.45 was allowed, and 73% of signs right where 80% were needed", "least_change_taken_as_resolved": "0.8 J/m²"}}, "failed": {"a work of adhesion's change between two substrates": "an error in a change of 0.68 J/m², against a bar of 0.45 and 0.60 for predicting no change"}}, "work_of_adhesion_J_per_m2": 1.9, "work_to_part_J_per_m2": 1.9, "work_to_part_before_sides_relax_J_per_m2": 3.35, "work_to_part_by_PET_MAD_J_per_m2": 1.35, "given_back_as_sides_relax_J_per_m2": {"film": 0.19, "ceramic": 1.26}, "contact_angle_degrees": 121, "metal_surface_energy_J_per_m2": 3.91, "ceramic_surface_energy_mean_of_both_faces_J_per_m2": 1.63, "first_layer_above_highest_ceramic_atom_angstrom": 1.45, "first_layer_to_nearest_ceramic_atom": {"W–O": {"least_angstrom": 1.96, "mean_angstrom": 2.48, "film_atoms": 13, "film_atoms_near_the_least": 8, "near_means_within_angstrom": 0.35}, "W–Sr": {"least_angstrom": 3.16, "mean_angstrom": 3.58, "film_atoms": 13, "film_atoms_near_the_least": 6, "near_means_within_angstrom": 0.35}, "W–Hf": {"least_angstrom": 2.89, "mean_angstrom": 3.41, "film_atoms": 13, "film_atoms_near_the_least": 6, "near_means_within_angstrom": 0.35}}, "in_the_top_angstrom_of_a_cell_of_the_bare_face": "4 O, 2 Sr and 2 Hf", "area_angstrom2": 94.1, "film_principal_strains": [0.0636, -0.0368], "angle_as_laid_between_film_shortest_in_plane_bond_and_face_shortest_repeat_degrees": 40.2, "k_mesh": [3, 3, 1], "electron_barrier_with_HSE06_edges_eV": 1.63, "ceramic_HSE06_gap_on_its_mesh_eV": 5.88, "barrier_range_over_the_middle_atoms_eV": 0.75, "barrier_definition": "The bulk's HSE06 conduction edge, lined up on the electrostatic potential at the slab's middle atoms, less the slab's r²SCAN+rVV10 Fermi level. The range is the span of those atoms' line-ups. That span is between single sites of a thin, relaxed slab, and isn't the mean's error. In 173 test designs the innermost atoms alone moved the mean by at most about 0.25 eV.", "bulk_HSE06_and_r2SCAN_edges_seconds_on_16_CPUs": 79, "crystals": ["SrHfO₃ is indexed in Pnma, with a = 5.781 Å, b = 8.139 Å, c = 5.754 Å, as DFT relaxed it. It started from the Materials Project's entry mp-3378, which PET-MAD relaxed first."], "structure_relaxed_by_PET_MAD": {"cell_angstrom": [[5.781, 8.139, 0.0], [-5.781, 8.139, 0.0], [0.0, 0.0, 30.068]], "elements": ["O", "O", "O", "O", "O", "O", "Sr", "Sr", "Hf", "Hf", "Hf", "Hf", "Sr", "Sr", "O", "O", "O", "O", "O", "O", "O", "O", "O", "O", "O", "O", "Sr", "Sr", "Hf", "Hf", "Hf", "Hf", "Sr", "Sr", "O", "O", "O", "O", "O", "O", "O", "O", "O", "O", "O", "O", "Sr", "Sr", "Hf", "Hf", "Hf", "Hf", "Sr", "Sr", "O", "O", "O", "O", "O", "O", "O", "O", "O", "O", "O", "O", "Sr", "Sr", "Hf", "Hf", "Hf", "Hf", "Sr", "Sr", "O", "O", "O", "O", "O", "O", "W", "W", "W", "W", "W", "W", "W", "W", "W", "W", "W", "W", "W", "W", "W", "W", "W", "W", "W", "W", "W", "W", "W", "W", "W", "W", "W", "W", "W", "W", "W", "W", "W", "W", "W", "W", "W", "W", "W", "W", "W", "W", "W", "W", "W", "W", "W", "W", "W", "W", "W", "W"], "positions_angstrom": [[3.882, 8.093, 5.5], [-1.899, 8.093, 5.5], [-1.899, 12.255, 5.5], [-1.899, 4.115, 5.5], [0.201, 10.174, 6.038], [0.201, 2.034, 6.038], [2.731, 6.104, 6.349], [-3.05, 6.104, 6.349], [5.54, 8.187, 6.476], [-0.242, 8.187, 6.476], [-0.242, 4.021, 6.476], [-0.242, 12.161, 6.476], [-3.032, 10.174, 6.189], [2.749, 10.174, 6.189], [0.145, 6.104, 6.472], [0.145, 14.243, 6.472], [1.655, 3.899, 7.608], [1.655, 12.039, 7.608], [-4.126, 8.309, 7.608], [1.655, 8.309, 7.608], [-1.138, 8.389, 8.194], [4.643, 8.389, 8.194], [-1.138, 11.958, 8.194], [-1.138, 3.819, 8.194], [3.046, 6.104, 8.876], [-2.735, 6.104, 8.876], [0.161, 2.034, 9.342], [0.161, 10.174, 9.342], [-2.946, 8.123, 9.261], [2.835, 8.123, 9.261], [2.835, 4.086, 9.261], [2.835, 12.225, 9.261], [-0.151, 14.243, 9.324], [-0.151, 6.104, 9.324], [-2.991, 10.174, 9.632], [2.79, 10.174, 9.632], [1.257, 4.371, 10.546], [1.257, 12.51, 10.546], [1.257, 7.838, 10.546], [-4.524, 7.838, 10.546], [4.126, 7.87, 10.978], [-1.662, 7.878, 10.984], [-1.643, 12.46, 10.96], [-1.653, 4.321, 10.965], [-0.111, 10.17, 11.888], [-0.125, 2.029, 11.882], [2.749, 6.048, 12.11], [-3.002, 6.075, 12.165], [5.776, 8.121, 12.164], [-0.028, 8.119, 12.177], [-0.002, 4.082, 12.198], [-0.019, 12.226, 12.185], [-2.782, 10.173, 12.154], [2.999, 10.205, 12.141], [0.125, 6.108, 12.522], [0.16, 14.246, 12.501], [1.695, 3.737, 13.353], [1.622, 11.866, 13.495], [-4.172, 8.474, 13.528], [1.589, 8.494, 13.52], [-1.268, 8.268, 13.904], [4.53, 8.28, 13.862], [-1.255, 12.102, 13.868], [-1.324, 3.924, 13.857], [2.718, 6.117, 14.578], [-3.085, 6.108, 14.67], [0.055, 2.068, 14.892], [0.06, 10.224, 14.904], [-2.895, 8.14, 15.146], [2.912, 8.084, 15.024], [2.874, 4.135, 15.144], [2.843, 12.25, 15.16], [0.047, 14.242, 14.972], [0.016, 6.144, 15.009], [-2.709, 10.205, 15.549], [2.935, 10.117, 15.617], [0.969, 4.098, 15.821], [1.013, 12.255, 16.223], [1.314, 7.947, 16.482], [-4.772, 8.369, 16.365], [-0.798, 15.318, 17.922], [0.212, 17.81, 18.017], [1.004, 20.351, 17.769], [1.975, 22.817, 17.965], [1.463, 13.418, 17.959], [2.292, 15.905, 17.96], [3.361, 18.435, 17.692], [-1.704, 12.872, 17.952], [-2.933, 17.275, 17.786], [-1.945, 19.735, 18.018], [4.468, 14.137, 17.981], [5.502, 16.628, 17.863], [0.595, 10.994, 17.998], [-2.298, 15.045, 20.097], [-1.392, 17.521, 20.107], [-0.502, 20.036, 20.132], [0.391, 22.533, 20.081], [-0.058, 13.153, 20.123], [0.823, 15.636, 20.152], [1.736, 18.169, 20.083], [2.61, 20.639, 20.105], [1.274, 8.768, 20.089], [2.164, 11.258, 20.113], [3.055, 13.779, 20.138], [3.935, 16.306, 20.117], [4.825, 18.78, 20.092], [-0.731, 15.339, 22.332], [0.158, 17.844, 22.332], [1.048, 20.348, 22.332], [1.937, 22.852, 22.332], [1.492, 13.461, 22.332], [2.382, 15.966, 22.332], [3.271, 18.47, 22.332], [-1.621, 12.835, 22.332], [-2.955, 17.218, 22.332], [-2.065, 19.722, 22.332], [4.605, 14.087, 22.332], [5.494, 16.592, 22.332], [0.603, 10.957, 22.332], [-2.288, 15.026, 24.568], [-1.398, 17.531, 24.568], [-0.509, 20.035, 24.568], [0.38, 22.54, 24.568], [-0.064, 13.148, 24.568], [0.825, 15.652, 24.568], [1.714, 18.157, 24.568], [2.604, 20.661, 24.568], [1.27, 8.765, 24.568], [2.159, 11.27, 24.568], [3.049, 13.774, 24.568], [3.938, 16.279, 24.568], [4.827, 18.783, 24.568]]}, "structure_relaxed_by_DFT": {"cell_angstrom": [[5.781, 8.139, 0.0], [-5.781, 8.139, 0.0], [0.0, 0.0, 30.068]], "elements": ["O", "O", "O", "O", "O", "O", "Sr", "Sr", "Hf", "Hf", "Hf", "Hf", "Sr", "Sr", "O", "O", "O", "O", "O", "O", "O", "O", "O", "O", "O", "O", "Sr", "Sr", "Hf", "Hf", "Hf", "Hf", "Sr", "Sr", "O", "O", "O", "O", "O", "O", "O", "O", "O", "O", "O", "O", "Sr", "Sr", "Hf", "Hf", "Hf", "Hf", "Sr", "Sr", "O", "O", "O", "O", "O", "O", "O", "O", "O", "O", "O", "O", "Sr", "Sr", "Hf", "Hf", "Hf", "Hf", "Sr", "Sr", "O", "O", "O", "O", "O", "O", "W", "W", "W", "W", "W", "W", "W", "W", "W", "W", "W", "W", "W", "W", "W", "W", "W", "W", "W", "W", "W", "W", "W", "W", "W", "W", "W", "W", "W", "W", "W", "W", "W", "W", "W", "W", "W", "W", "W", "W", "W", "W", "W", "W", "W", "W", "W", "W", "W", "W", "W", "W"], "positions_angstrom": [[3.882, 8.093, 5.5], [-1.899, 8.093, 5.5], [-1.899, 12.255, 5.5], [-1.899, 4.115, 5.5], [0.201, 10.174, 6.038], [0.201, 2.034, 6.038], [2.731, 6.104, 6.349], [-3.05, 6.104, 6.349], [5.54, 8.187, 6.476], [-0.242, 8.187, 6.476], [-0.242, 4.021, 6.476], [-0.242, 12.161, 6.476], [-3.032, 10.174, 6.189], [2.749, 10.174, 6.189], [0.145, 6.104, 6.472], [0.145, 14.243, 6.472], [1.655, 3.899, 7.608], [1.655, 12.039, 7.608], [-4.126, 8.309, 7.608], [1.655, 8.309, 7.608], [-1.138, 8.389, 8.194], [4.643, 8.389, 8.194], [-1.138, 11.958, 8.194], [-1.138, 3.819, 8.194], [3.046, 6.104, 8.876], [-2.735, 6.104, 8.876], [0.161, 2.034, 9.342], [0.161, 10.174, 9.342], [-2.946, 8.123, 9.261], [2.835, 8.123, 9.261], [2.835, 4.086, 9.261], [2.835, 12.225, 9.261], [-0.151, 14.243, 9.324], [-0.151, 6.104, 9.324], [-2.991, 10.174, 9.632], [2.79, 10.174, 9.632], [1.257, 4.371, 10.546], [1.257, 12.51, 10.546], [1.257, 7.838, 10.546], [-4.524, 7.838, 10.546], [4.123, 7.861, 10.954], [-1.669, 7.877, 10.961], [-1.646, 12.462, 10.925], [-1.654, 4.314, 10.929], [-0.09, 10.164, 11.854], [-0.118, 2.013, 11.852], [2.736, 6.039, 12.108], [-2.996, 6.052, 12.176], [5.768, 8.113, 12.158], [-0.027, 8.117, 12.166], [-0.001, 4.067, 12.191], [-0.024, 12.22, 12.177], [-2.766, 10.176, 12.192], [3.003, 10.216, 12.186], [0.072, 6.103, 12.488], [0.136, 14.24, 12.468], [1.675, 3.732, 13.322], [1.622, 11.928, 13.445], [-4.173, 8.426, 13.53], [1.594, 8.429, 13.467], [-1.264, 8.324, 13.894], [4.552, 8.262, 13.852], [-1.264, 12.055, 13.826], [-1.312, 3.885, 13.816], [2.69, 6.099, 14.539], [-2.995, 6.104, 14.668], [0.132, 2.075, 14.854], [0.154, 10.22, 14.87], [-2.87, 8.147, 15.13], [2.92, 8.068, 15.003], [2.898, 4.156, 15.167], [2.874, 12.222, 15.161], [0.093, 14.218, 14.927], [0.026, 6.139, 14.973], [-2.846, 10.2, 15.493], [2.831, 10.105, 15.36], [0.984, 4.123, 15.8], [1.034, 12.275, 16.146], [1.296, 7.966, 16.424], [-4.972, 8.339, 16.43], [-0.802, 15.376, 17.829], [0.117, 17.89, 17.98], [0.997, 20.384, 17.759], [1.928, 22.865, 17.929], [1.433, 13.444, 17.923], [2.243, 15.935, 17.922], [3.294, 18.483, 17.681], [-1.72, 12.908, 17.9], [-2.992, 17.342, 17.769], [-1.993, 19.76, 18.0], [4.432, 14.161, 17.927], [5.45, 16.654, 17.817], [0.553, 11.022, 17.948], [-2.339, 15.079, 20.037], [-1.445, 17.553, 20.056], [-0.54, 20.074, 20.088], [0.342, 22.57, 20.028], [-0.108, 13.19, 20.073], [0.776, 15.676, 20.08], [1.68, 18.203, 20.027], [2.57, 20.676, 20.055], [1.222, 8.816, 20.029], [2.113, 11.299, 20.075], [3.011, 13.824, 20.082], [3.888, 16.342, 20.055], [4.769, 18.811, 20.044], [-0.775, 15.375, 22.274], [0.114, 17.879, 22.274], [1.004, 20.384, 22.274], [1.893, 22.888, 22.274], [1.448, 13.497, 22.274], [2.338, 16.001, 22.274], [3.227, 18.506, 22.274], [-1.664, 12.871, 22.274], [-2.998, 17.253, 22.274], [-2.109, 19.758, 22.274], [4.561, 14.123, 22.274], [5.451, 16.627, 22.274], [0.559, 10.992, 22.274], [-2.332, 15.062, 24.51], [-1.442, 17.566, 24.51], [-0.553, 20.071, 24.51], [0.337, 22.575, 24.51], [-0.108, 13.184, 24.51], [0.781, 15.688, 24.51], [1.671, 18.192, 24.51], [2.56, 20.697, 24.51], [1.226, 8.801, 24.51], [2.116, 11.305, 24.51], [3.005, 13.81, 24.51], [3.894, 16.314, 24.51], [4.784, 18.818, 24.51]]}, "notes_on_the_results": {"warnings": ["The ceramic's top, from which the height is taken, is at its highest O, and 0.46 Å above the bare face's. Of the atoms in its outer 1 Å, 3 of 8 O have risen by 0.17 to 0.46 Å, 3 of 4 Hf have risen by 0.14 to 0.17 Å, 3 of 8 O have sunk by 0.17 to 0.45 Å and 4 of 4 Sr have sunk by 0.15 to 0.44 Å. The rest have kept their heights within 0.1 Å."]}, "run_times": ["search of a film's placings with PET-MAD (132 atoms): 136 s on 16 vCPUs (AMD EPYC).", "r²SCAN+rVV10 relaxation of a slab, 5 runs (52 to 132 atoms): 27 to 1,665 s each on 16 vCPUs (AMD EPYC, Intel Xeon).", "r²SCAN+rVV10 levels of a slab (132 atoms): 116 s on 16 vCPUs (AMD EPYC)."]}